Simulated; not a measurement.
{"formula": "SiAs2", "space_group": "Pbam", "property": "lattice thermal conductivity", "of": {"temperature_K": 300}, "method": {"name": "the phonons' Boltzmann equation with three-phonon, four-phonon and isotope scattering, and wave-like tunnelling between branches, on forces from r²SCAN+rVV10", "program": "The DFT code, phono3py 4.13 and FourPhonon 1.3, with our own scripts for the force constants", "known_error": "In our test of r²SCAN+rVV10 near 300 K on 14 crystals of layers or chains, and none of molecules, it was typically a factor of 1.4 from the measured value, and mostly too high."}, "notes": ["The conductivity is a mean over directions, for the perfect lattice as it is at 0 K, whether or not that survives to this temperature.", "The force constants were fitted to the forces in 58 randomly displaced supercells, with Born charges found by perturbation theory with r²SCAN.", "Across weak bonds the value is the least sure: in three layered crystals, other random supercells moved it by 11 to 24%, and the ratio of the best direction to the worst by up to 37%.", "The strongest bonds set the cubic forces' share, which says little of a loosely held atom.", "The carriers' medians are weighted by the heat that each mode carries, and that of the free path needn't be the product of the other two. These medians follow whichever modes still carry the heat, so more scattering can raise them.", "The carriers' speed along a direction is only its part that way, and the figures that name no direction are of the mean.", "Branches are counted from the lowest at each wavevector.", "The phonons' mesh has 255 wavevectors, and a listed mode's share of the heat is that of all its equivalent wavevectors together. The modes nearest Γ also stand for the longer waves that the mesh misses, so their shares, and those of the lowest frequencies, depend on the mesh.", "The grains' walls are taken to scatter every phonon. The values by axis within one grain have the bulk crystal's tunnelling.", "An element's sites are numbered in the order in which the structure lists them.", "Wavevectors q are in the reciprocal axes of the conventional cell.", "The remaining notes are on the crystal's structure and ground state.", "The gap in r²SCAN+rVV10 is typically 20 to 30% too narrow, by our tests."], "values": {"conductivity_W_per_m_K": 17, "conductivity_by_axis_W_per_m_K": {"a": 5.4, "b": 1.8, "c": 43}, "isotopically_pure_conductivity_W_per_m_K": 17, "conductivity_in_100_nm_grains_W_per_m_K": 8.3, "conductivity_by_axis_within_one_100_nm_grain_W_per_m_K": {"a": 2.8, "b": 0.88, "c": 21}, "frequency_below_which_heat_is_carried_in_100_nm_grains_cm-1": {"50%": 76, "90%": 139}, "percent_of_heat_by_the_lowest_three_branches_in_100_nm_grains": 24, "lattice_thermal_diffusivity_mm2_per_s": 11, "isochoric_heat_capacity_MJ_per_m3_K": 1.58, "heat_carriers": {"median_free_path_nm": 87, "median_speed_km_per_s": 2.1, "median_lifetime_ps": 35, "percent_of_heat_capacity_that_carries_half_the_heat": 3.6}, "heat_carriers_along_the_best_direction": {"median_speed_km_per_s": 2.0, "median_lifetime_ps": 34, "percent_of_heat_capacity_that_carries_half_the_heat": 3.3}, "heat_carriers_along_the_worst_direction": {"median_speed_km_per_s": 0.88, "median_lifetime_ps": 54, "percent_of_heat_capacity_that_carries_half_the_heat": 0.42}, "frequency_below_which_heat_is_carried_cm-1": {"50%": 64, "90%": 126}, "percent_of_heat_by_frequency_cm-1": {"0 to 20": 8, "20 to 40": 19, "40 to 60": 17, "60 to 80": 20, "80 to 100": 12, "100 to 120": 10, "120 to 140": 8, "140 to 160": 3, "over 160": 3}, "percent_of_heat_by_branch": {"1": 12, "2": 13, "3": 7, "4": 10, "5": 6, "6": 4, "7 to 72": 49}, "modes_that_carry_the_most_heat": [{"branch": 4, "at": "q = (0, 1/3, 1/17)", "equivalent_wavevectors": 4, "frequency_cm-1": 33, "speed_km_per_s": 5.0, "lifetime_ps": 78, "percent_of_heat": 2.9}, {"branch": 5, "at": "q = (1/5, 1/3, 1/17)", "equivalent_wavevectors": 8, "frequency_cm-1": 40, "speed_km_per_s": 4.1, "lifetime_ps": 54, "percent_of_heat": 2.3}, {"branch": 4, "at": "q = (1/5, 0, 1/17)", "equivalent_wavevectors": 4, "frequency_cm-1": 38, "speed_km_per_s": 4.5, "lifetime_ps": 84, "percent_of_heat": 2.2}, {"branch": 2, "at": "q = (1/5, 0, 1/17)", "equivalent_wavevectors": 4, "frequency_cm-1": 17, "speed_km_per_s": 2.2, "lifetime_ps": 210, "percent_of_heat": 1.3}, {"branch": 2, "at": "q = (0, 0, 1/17)", "equivalent_wavevectors": 2, "frequency_cm-1": 16, "speed_km_per_s": 3.1, "lifetime_ps": 220, "percent_of_heat": 1.3}, {"branch": 3, "at": "q = (1/5, 0, 0)", "equivalent_wavevectors": 2, "frequency_cm-1": 19, "speed_km_per_s": 2.8, "lifetime_ps": 170, "percent_of_heat": 1.1}, {"branch": 1, "at": "q = (1/5, 1/3, 1/17)", "equivalent_wavevectors": 8, "frequency_cm-1": 20, "speed_km_per_s": 1.9, "lifetime_ps": 100, "percent_of_heat": 0.9}, {"branch": 7, "at": "q = (0, 1/3, 2/17)", "equivalent_wavevectors": 4, "frequency_cm-1": 60, "speed_km_per_s": 4.2, "lifetime_ps": 49, "percent_of_heat": 0.9}], "heat_capacity_weighted_anharmonic_linewidth_percent_of_frequency": 0.42, "cubic_forces_at_classical_thermal_displacements_percent_of_harmonic": 14, "four_phonon_percent_of_heat_carrying_phonons_scattering": 7, "tunnelling_percent_of_conductivity": 0}, "structure": {"cell": {"a": 10.171, "b": 15.047, "c": 3.65}, "sites": [["Si", "4g", 0.0918, 0.1462, 0], ["Si", "4h", 0.1897, 0.7641, 0.5], ["As", "4g", 0.1671, 0.2942, 0], ["As", "4g", 0.2277, 0.5449, 0], ["As", "4h", 0.0472, 0.8896, 0.5], ["As", "4h", 0.0983, 0.6141, 0.5]], "relaxed_in": "r²SCAN+rVV10", "starting_structure": "a calculated one from the Materials Project"}, "ground_state": {"method": "r²SCAN+rVV10", "program": "dft", "energy_above_hull_meV_per_atom": 0, "magnetic_order": "none"}, "notes_on_the_results": {"notes": ["The conductivity would be 10% higher without four-phonon scattering, and 18% lower in the relaxation-time approximation.", "Our own correction for the longest sound waves, which phono3py's mesh samples poorly, gives 6% of the conductivity.", "By the fitted force constants, the lowest optical mode at Γ is 19 cm⁻¹, moving the atoms mostly along c, with 84% of its kinetic energy on As (22% on As1 and 21% on As4) and 16% on Si; and the lowest mode of the waves that double the cell, at q = (0, 1/2, 0), is 12 cm⁻¹, moving the atoms mostly along c, with 84% of its kinetic energy on As (22% on As1 and 21% on As4) and 16% on Si. Under 40 cm⁻¹ the fit can be off by tens of cm⁻¹, and can hide a weak instability.", "A separate calculation of its harmonic spectrum, by frozen waves, found no imaginary mode at its own wavevectors."]}, "run_times": {"this_property": ["Drawing of randomly displaced supercells: 2 s on 4 vCPUs (AMD EPYC).", "r²SCAN+rVV10 single point, 32 runs: from 49 s (72 atoms, 5 k-points) to 10 min (120 atoms, 4 k-points) on 4 vCPUs, summing to 77 min.", "r²SCAN+rVV10 single point, 23 runs: from 16 s (120 atoms, 2 k-points) to 59 s (120 atoms, 2×2×2 k-mesh) on 16 vCPUs, summing to 12 min.", "r²SCAN+rVV10 single point, 7 runs: from 3 s (120 atoms, 2 k-points) to 4 s (120 atoms, 2×2×2 k-mesh) on one H100 GPU, summing to 24 s.", "r²SCAN DFPT permittivity and Born charges with their ground state (24 atoms, 40 k-points, further k-points of its own for the field's response): 92 s on 16 vCPUs (AMD EPYC).", "phono3py and FourPhonon, phonon Boltzmann transport with three-phonon scattering and randomly sampled four-phonon processes, after a fit of force constants to given forces (24 atoms, 255 three-phonon q-points): 3.5 min on 16 vCPUs (Intel Xeon).", "Together these used 9.8 vCPU-hours and 24 s of an H100."]}}